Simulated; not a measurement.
{"title": "The residual resistivity of amorphous CoSi", "composition, at.%": {"Co": 50.0, "Si": 50.0}, "the perfect crystal": "CoSi (B20), P2_13 (198)", "series": ["The residual resistivity of amorphous Co–Si", "The residual resistivity of CoSi (B20) as it loses its order", "The residual resistivity of amorphous silicides"], "method": "The Kubo–Greenwood formula, summed by our own script on the levels and velocities of plane-wave PAW DFT in VASP 6.6.1, in PBEsol, r²SCAN and LDA, all on structures that PBEsol relaxed at 400 eV on 2×2×2 k-points. Each method has one self-consistent run on each cell, on 8 other inequivalent k-points, at 400 eV, with a Gaussian smearing of 0.1 eV and the PBE PAW datasets Si and Co. The moments are collinear and began parallel, but were free to turn over, and no other magnetic order was tried. Each spin's resistivity is fitted alone, and the two are combined in parallel, as if no spin flipped. PBEsol comes first, since r²SCAN tends to overestimate metals' moments. Since weak moments are easily lost, each run's charge first settled without spin, and moments of 0.8 μB on each Co then had 20 steps of plain mixing, before Pulay's. The atoms' relaxation lacked that care, and may have had smaller moments or none. The perfect crystal was run without spin. A periodic cell conducts perfectly by itself, so each one's conductivity, as a mean over directions, was summed with an added scattering rate η of 0.1 to 0.5 eV (a Lorentzian's half width), and fitted to 1/(ρ + aη) + cη. The result is the cells' mean ρ, and the extrapolation is our own. The atoms are at rest, so it leaves out phonons, as well as grain boundaries, surfaces, spin–orbit coupling and localisation beyond the cell.", "structures found by": "Three glasses of 140 atoms in a cube were quenched on the learned potential PET-MAD-XS, which has no spin, with every mass set to 40 u. Each random packing was held at 3200 K for 4 ps, cooled to 960 K at a fixed volume, in 20 ps, and then further at zero pressure. The learned potential PET-MAD relaxed its atoms, and PBEsol then relaxed those and its volume. That is a far faster quench than any real one, and a deposited film may be less dense, differently ordered, partly crystalline or of several phases.", "our tests": "We haven't tested the size of the glass's cell, or the speed of its quench.", "lab check": "This method missed its lab check on glasses. r²SCAN (or PBEsol, for one with moments) was off by a factor of 1.5 on average, where our limit for passing is 1.35, against the measured resistivities of 14 amorphous alloys of transition metals with Si, Al or N. It was too low for 12 of them, and sevenfold too low for the richest in Si. It also put two of Ti with Si in the wrong order, among three pairs that differ only in composition. All were of two elements, only one had N, and none had Cu, Ru, Rh, Ir, B, C, O or two transition metals.", "doubts": ["Its moments began parallel, and its electrons' spins never flip. Unaligned moments or spin–orbit coupling could raise the value. r²SCAN tends to overestimate metals' moments.", "Some of these results are doubtful; see the notes after them."], "results": {"PBEsol": {"the residual resistivity, in µΩ·cm": 282, "the same from each cell alone, µΩ·cm": [286, 278, 282], "the same from η of 0.2 to 0.6 eV, µΩ·cm": 277, "the same for each spin alone, along the starting moments and against them, as a mean over the cells with spin, µΩ·cm": [560, 570], "states at the Fermi level, per eV and atom": 0.56, "the perfect crystal's states there": 0.16, "energy over the perfect crystal, eV per atom": 0.273, "mean and largest size of an atom's moment, μB": [0.01, 0.15]}, "r²SCAN": {"the residual resistivity, in µΩ·cm": 363, "the same from each cell alone, µΩ·cm": [375, 389, 323], "the same from η of 0.2 to 0.6 eV, µΩ·cm": 352, "the same for each spin alone, along the starting moments and against them, as a mean over the cells with spin, µΩ·cm": [550, 1100], "states at the Fermi level, per eV and atom": 0.38, "the perfect crystal's states there": 0.15, "energy over the perfect crystal, eV per atom": 0.268, "mean and largest size of an atom's moment, μB": [0.16, 1.01], "each cell's net moment and the sum of its atoms' moments' sizes, μB": [[20.9, 23.3], [20.2, 22.5], [17.0, 20.6]]}, "LDA": {"the residual resistivity, in µΩ·cm": 275, "the same from each cell alone, µΩ·cm": [279, 272, 275], "the same from η of 0.2 to 0.6 eV, µΩ·cm": 271, "the same for each spin alone, along the starting moments and against them, as a mean over the cells with spin, µΩ·cm": [550, 550], "states at the Fermi level, per eV and atom": 0.56, "the perfect crystal's states there": 0.17, "energy over the perfect crystal, eV per atom": 0.273, "mean and largest size of an atom's moment, μB": [0.0, 0.01], "each cell's net moment and the sum of its atoms' moments' sizes, μB": [[0.0, 0.0], [0.0, 0.0], [0.0, 0.0]]}}, "the methods' range, as % of their mean": 29, "each element's rough share of the states at the Fermi level within the atoms' spheres, in PBEsol, %": {"Co": 94, "Si": 6}, "the relaxed cells, in PBEsol": {"density, g/cm³": 6.4, "the perfect crystal's density, g/cm³": 6.85, "swelling over the perfect crystal with as many atoms, % by volume (unsure by 0.5 points or more)": 7.1, "shortest and typical distance from an atom of the first element to the nearest of the second, Å": {"Co–Co": [2.33, 2.53], "Co–Si": [2.13, 2.23], "Si–Si": [2.32, 2.51]}}, "the first cell": {"vectors, Å": [[11.622, 0.0, 0.0], [0.0, 11.622, 0.0], [0.0, 0.0, 11.622]], "atoms, Å": [["Si", 3.97, 3.78, 5.46], ["Si", 6.95, 3.62, 6.53], ["Si", 0.78, 10.2, 0.75], ["Si", 2.42, 4.3, 2.62], ["Si", 0.26, 6.5, 1.0], ["Si", 8.17, 10.94, 0.33], ["Si", 10.84, 2.75, 7.31], ["Si", 11.18, 3.44, 4.37], ["Si", 5.43, 7.17, 4.63], ["Si", 10.21, 1.09, 10.95], ["Si", 7.98, 6.43, 4.32], ["Si", 0.33, 3.5, 10.0], ["Si", 2.5, 8.5, 10.17], ["Si", 10.04, 5.21, 6.3], ["Si", 1.55, 6.72, 7.82], ["Si", 1.64, 4.38, 6.83], ["Si", 8.92, 9.85, 6.38], ["Si", 8.5, 2.36, 8.05], ["Si", 11.46, 6.74, 3.6], ["Si", 2.49, 0.8, 6.97], ["Si", 9.51, 0.78, 6.25], ["Si", 7.67, 6.51, 1.1], ["Si", 3.19, 1.41, 3.22], ["Si", 0.66, 2.99, 0.89], ["Si", 7.87, 3.93, 3.82], ["Si", 5.26, 9.41, 8.51], ["Si", 5.38, 0.55, 8.95], ["Si", 10.32, 9.3, 3.6], ["Si", 8.94, 10.82, 9.2], ["Si", 0.88, 0.76, 9.7], ["Si", 3.77, 2.94, 8.62], ["Si", 6.9, 3.17, 10.7], ["Si", 5.82, 1.33, 6.69], ["Si", 8.56, 1.32, 3.59], ["Si", 3.16, 0.8, 11.55], ["Si", 9.89, 5.54, 9.75], ["Si", 6.59, 5.05, 8.99], ["Si", 5.53, 5.87, 11.28], ["Si", 4.01, 6.54, 6.52], ["Si", 4.52, 10.53, 2.47], ["Si", 2.94, 6.82, 0.29], ["Si", 2.54, 10.36, 8.5], ["Si", 6.31, 0.82, 11.45], ["Si", 0.71, 6.11, 10.18], ["Si", 6.8, 6.11, 6.65], ["Si", 2.14, 9.36, 2.75], ["Si", 10.44, 8.26, 9.65], ["Si", 6.4, 10.35, 6.45], ["Si", 1.73, 2.28, 5.31], ["Si", 11.37, 10.68, 7.81], ["Si", 1.06, 11.57, 4.6], ["Si", 5.27, 3.35, 0.96], ["Si", 4.32, 7.3, 2.47], ["Si", 5.41, 0.17, 4.5], ["Si", 10.62, 1.06, 1.92], ["Si", 10.07, 9.26, 0.77], ["Si", 9.64, 5.29, 1.8], ["Si", 5.97, 5.29, 2.67], ["Si", 9.2, 3.3, 0.23], ["Si", 8.74, 7.49, 7.14], ["Si", 3.96, 6.11, 9.16], ["Si", 2.19, 6.62, 4.83], ["Si", 6.8, 8.24, 10.14], ["Si", 3.7, 4.26, 10.87], ["Si", 3.21, 9.01, 5.59], ["Si", 7.72, 9.46, 3.4], ["Si", 0.04, 8.47, 6.54], ["Si", 4.46, 10.17, 10.83], ["Si", 6.56, 2.13, 2.47], ["Si", 5.74, 8.32, 0.8], ["Co", 6.02, 4.86, 4.94], ["Co", 3.19, 10.85, 4.34], ["Co", 8.45, 1.4, 1.12], ["Co", 9.18, 10.88, 2.45], ["Co", 10.34, 0.9, 8.63], ["Co", 10.69, 6.9, 7.92], ["Co", 2.2, 10.63, 10.74], ["Co", 4.23, 11.01, 6.99], ["Co", 1.39, 2.49, 8.16], ["Co", 8.72, 9.2, 10.57], ["Co", 6.79, 11.57, 2.77], ["Co", 6.61, 7.55, 2.81], ["Co", 9.83, 5.22, 4.09], ["Co", 3.02, 2.71, 1.23], ["Co", 3.32, 8.22, 8.04], ["Co", 7.87, 8.85, 1.19], ["Co", 2.08, 6.93, 2.47], ["Co", 4.09, 5.18, 1.41], ["Co", 1.58, 4.32, 4.63], ["Co", 0.82, 8.8, 8.62], ["Co", 8.08, 1.31, 10.1], ["Co", 2.5, 11.39, 1.86], ["Co", 10.85, 10.4, 5.52], ["Co", 5.15, 8.48, 6.41], ["Co", 1.03, 2.12, 3.01], ["Co", 7.49, 3.95, 1.49], ["Co", 2.24, 4.75, 9.02], ["Co", 4.62, 3.21, 3.22], ["Co", 3.54, 8.95, 0.95], ["Co", 3.16, 0.81, 9.14], ["Co", 9.72, 3.1, 2.58], ["Co", 6.67, 2.19, 4.73], ["Co", 7.82, 11.33, 5.04], ["Co", 9.77, 3.24, 9.73], ["Co", 0.22, 4.71, 2.47], ["Co", 7.6, 9.21, 8.09], ["Co", 9.22, 3.08, 5.72], ["Co", 11.09, 10.57, 10.26], ["Co", 5.95, 10.51, 0.79], ["Co", 7.42, 8.27, 5.48], ["Co", 1.79, 4.86, 0.26], ["Co", 4.57, 7.8, 10.5], ["Co", 0.52, 8.23, 11.13], ["Co", 1.62, 10.27, 6.47], ["Co", 10.95, 4.7, 0.0], ["Co", 0.25, 0.91, 6.5], ["Co", 10.64, 1.24, 4.29], ["Co", 9.69, 7.0, 0.08], ["Co", 9.27, 7.41, 2.7], ["Co", 9.95, 7.7, 5.22], ["Co", 0.63, 0.82, 0.35], ["Co", 3.85, 5.57, 3.95], ["Co", 0.1, 8.45, 2.06], ["Co", 1.09, 8.51, 4.51], ["Co", 4.74, 2.24, 10.66], ["Co", 0.37, 6.19, 5.93], ["Co", 2.15, 2.56, 10.57], ["Co", 3.95, 1.54, 5.36], ["Co", 0.07, 10.92, 2.78], ["Co", 7.71, 0.25, 7.65], ["Co", 6.63, 10.66, 9.94], ["Co", 6.22, 2.69, 8.52], ["Co", 8.58, 4.7, 7.84], ["Co", 11.46, 4.67, 8.16], ["Co", 4.8, 4.68, 7.45], ["Co", 7.8, 5.19, 10.89], ["Co", 5.6, 9.6, 4.27], ["Co", 5.76, 7.09, 8.35], ["Co", 4.8, 1.05, 1.5], ["Co", 8.31, 6.95, 9.2]]}, "notes_on_the_results": {"doubts": ["Above about 300 µΩ·cm, localisation and the functionals' too small gaps matter, so the true value may be far higher."]}, "run_times": ["melting and quenching, on the learned potential PET-MAD-XS, 3 runs (140 atoms): 1,418 to 1,422 s each on 4 vCPUs (AMD EPYC).", "relaxations with the learned potential PET-MAD, and not DFT, 4 runs (140 to 192 atoms): 27 to 34 s each on 4 vCPUs (AMD EPYC, Intel Xeon).", "PBEsol test for moments, in VASP, 4 runs (140 to 192 atoms): 602 to 1,492 s each on 32 vCPUs (AMD EPYC, Intel Xeon).", "PBEsol relaxation, in VASP, 8 runs (140 to 192 atoms): 217 to 1,968 s each on 32 vCPUs (AMD EPYC, Intel Xeon).", "r²SCAN single point with optical matrix elements, in VASP, 6 runs (140 to 192 atoms): 1,811 to 6,110 s each on 32 vCPUs (AMD EPYC).", "PBEsol single point with optical matrix elements, in VASP, 6 runs (140 to 192 atoms): 1,399 to 3,110 s each on 32 vCPUs (AMD EPYC, Intel Xeon).", "LDA single point with optical matrix elements, in VASP, 6 runs (140 to 192 atoms): 865 to 2,392 s each on 32 vCPUs (AMD EPYC, Intel Xeon)."]}